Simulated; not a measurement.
{"formula": "Mg2Al2Se4S", "space_group": "P-3m1", "property": "lattice thermal conductivity", "of": {"temperature_K": 300}, "method": {"name": "the phonons' Boltzmann equation with three-phonon, four-phonon and isotope scattering, and wave-like tunnelling between branches, on forces from r²SCAN+rVV10", "program": "The DFT code, phono3py 4.13 and FourPhonon 1.3, with our own scripts for the force constants", "known_error": "In our test of r²SCAN+rVV10 near 300 K on 14 crystals of layers or chains, and none of molecules, it was typically a factor of 1.4 from the measured value, and mostly too high."}, "notes": ["The crystal is taken as perfectly ordered, and any mixing of its elements on one kind of site, as in a solid solution, would usually lower the conductivity, and greatly if their masses differ widely.", "The conductivity is a mean over directions, for the perfect lattice as it is at 0 K, whether or not that survives to this temperature.", "The force constants were fitted to the forces in 100 randomly displaced supercells, with Born charges found by perturbation theory with r²SCAN.", "Across weak bonds the value is the least sure: in three layered crystals, other random supercells moved it by 11 to 24%, and the ratio of the best direction to the worst by up to 37%.", "The strongest bonds set the cubic forces' share, which says little of a loosely held atom.", "The carriers' medians are weighted by the heat that each mode carries, and that of the free path needn't be the product of the other two. These medians follow whichever modes still carry the heat, so more scattering can raise them.", "The carriers' speed along a direction is only its part that way, and the figures that name no direction are of the mean.", "Branches are counted from the lowest at each wavevector.", "The phonons' mesh has 867 wavevectors, and a listed mode's share of the heat is that of all its equivalent wavevectors together. The modes nearest Γ also stand for the longer waves that the mesh misses, so their shares, and those of the lowest frequencies, depend on the mesh.", "Tunnelling between branches is in the conductivity, and is left out of the shares of the heat and of the medians.", "An element's sites are numbered in the order in which the structure lists them.", "Wavevectors q are in the reciprocal axes of the conventional cell.", "The remaining notes are on the crystal's structure and ground state.", "The gap in r²SCAN+rVV10 is typically 20 to 30% too narrow, by our tests."], "values": {"conductivity_W_per_m_K": 5.5, "conductivity_by_axis_W_per_m_K": {"a": 7.7, "b": 7.7, "c": 0.92}, "isotopically_pure_conductivity_W_per_m_K": 5.7, "conductivity_in_100_nm_grains_W_per_m_K": 3.8, "conductivity_by_axis_within_one_100_nm_grain_W_per_m_K": {"a": 5.5, "b": 5.5, "c": 0.52}, "frequency_below_which_heat_is_carried_in_100_nm_grains_cm-1": {"50%": 83, "90%": 140}, "percent_of_heat_by_the_lowest_three_branches_in_100_nm_grains": 32, "lattice_thermal_diffusivity_mm2_per_s": 3.3, "isochoric_heat_capacity_MJ_per_m3_K": 1.67, "heat_carriers": {"median_free_path_nm": 23, "median_speed_km_per_s": 2.4, "median_lifetime_ps": 9.4, "percent_of_heat_capacity_that_carries_half_the_heat": 2.8}, "heat_carriers_along_the_best_direction": {"median_speed_km_per_s": 2.0, "median_lifetime_ps": 9.0, "percent_of_heat_capacity_that_carries_half_the_heat": 1.9}, "heat_carriers_along_the_worst_direction": {"median_speed_km_per_s": 1.3, "median_lifetime_ps": 58, "percent_of_heat_capacity_that_carries_half_the_heat": 0.08}, "frequency_below_which_heat_is_carried_cm-1": {"50%": 68, "90%": 127}, "percent_of_heat_by_frequency_cm-1": {"0 to 20": 7, "20 to 40": 22, "40 to 60": 16, "60 to 80": 13, "80 to 100": 15, "100 to 120": 14, "120 to 140": 6, "140 to 160": 2, "160 to 180": 1, "over 180": 5}, "percent_of_heat_by_branch": {"1": 13, "2": 15, "3": 15, "4": 9, "5": 7, "6": 7, "7 to 27": 34}, "modes_that_carry_the_most_heat": [{"branch": 3, "at": "q = (1/17, 0, 0)", "equivalent_wavevectors": 6, "frequency_cm-1": 31, "speed_km_per_s": 5.1, "lifetime_ps": 48, "percent_of_heat": 5.4}, {"branch": 1, "at": "q = (1/17, 0, 0)", "equivalent_wavevectors": 6, "frequency_cm-1": 13, "speed_km_per_s": 2.4, "lifetime_ps": 100, "percent_of_heat": 2.7}, {"branch": 3, "at": "q = (0, 1/17, 1/3)", "equivalent_wavevectors": 6, "frequency_cm-1": 33, "speed_km_per_s": 4.0, "lifetime_ps": 32, "percent_of_heat": 2.5}, {"branch": 2, "at": "q = (1/17, 0, 0)", "equivalent_wavevectors": 6, "frequency_cm-1": 18, "speed_km_per_s": 2.9, "lifetime_ps": 67, "percent_of_heat": 2.5}, {"branch": 4, "at": "q = (1/17, 1/17, 1/3)", "equivalent_wavevectors": 12, "frequency_cm-1": 51, "speed_km_per_s": 2.9, "lifetime_ps": 40, "percent_of_heat": 2.0}, {"branch": 2, "at": "q = (1/17, 1/17, 1/3)", "equivalent_wavevectors": 12, "frequency_cm-1": 34, "speed_km_per_s": 2.9, "lifetime_ps": 28, "percent_of_heat": 1.7}, {"branch": 3, "at": "q = (1/17, 0, 1/3)", "equivalent_wavevectors": 6, "frequency_cm-1": 33, "speed_km_per_s": 4.0, "lifetime_ps": 30, "percent_of_heat": 1.6}, {"branch": 1, "at": "q = (0, 1/17, 1/3)", "equivalent_wavevectors": 6, "frequency_cm-1": 22, "speed_km_per_s": 2.3, "lifetime_ps": 57, "percent_of_heat": 1.5}], "heat_capacity_weighted_anharmonic_linewidth_percent_of_frequency": 2.3, "cubic_forces_at_classical_thermal_displacements_percent_of_harmonic": 19, "four_phonon_percent_of_heat_carrying_phonons_scattering": 8, "tunnelling_percent_of_conductivity": 3}, "structure": {"cell": {"a": 3.83, "c": 15.908}, "sites": [["Mg", "2d", "1/3", "2/3", 0.0931], ["Al", "2d", "1/3", "2/3", 0.673], ["Se", "2d", "1/3", "2/3", 0.3944], ["Se", "2d", "1/3", "2/3", 0.8165], ["S", "1a", 0, 0, 0]], "relaxed_in": "r²SCAN+rVV10", "starting_structure": "a calculated one, made by putting other elements into a structure from the Materials Project or the Crystallography Open Database and relaxing it with the learned potential PET-OMat"}, "ground_state": {"method": "r²SCAN+rVV10", "program": "dft", "energy_above_hull_meV_per_atom": 29, "magnetic_order": "none"}, "notes_on_the_results": {"notes": ["The conductivity would be 10% higher without four-phonon scattering, and 5% lower in the relaxation-time approximation.", "Our own correction for the longest sound waves, which phono3py's mesh samples poorly, gives 8% of the conductivity.", "The grains' walls are taken to scatter every phonon. The conductivity in grains includes 0.14 W/(m K) of tunnelling, which was calculated again with the walls' scattering added to the modes' widths. The values by axis within one grain include tunnelling.", "By the fitted force constants, the lowest optical mode at Γ is 37 cm⁻¹, moving the atoms mostly perpendicular to c, with 76% of its kinetic energy on Se (67% on Se1) and 23% on Al; and the lowest mode of the waves that double the cell, at A, is 14 cm⁻¹, moving the atoms mostly perpendicular to c, with 69% of its kinetic energy on Se (42% on Se2 and 27% on Se1) and 13% on Mg. Under 40 cm⁻¹ the fit can be off by tens of cm⁻¹, and can hide a weak instability. A mode can be low because its atoms are heavy, so these shares needn't show which atom is held most loosely.", "A separate calculation of its harmonic spectrum, by frozen waves, found no imaginary mode at its own wavevectors."]}, "run_times": {"this_property": ["Drawing of randomly displaced supercells: 1 s on 4 vCPUs (AMD EPYC).", "r²SCAN+rVV10 single point, 86 runs: from 5 s (45 atoms, 5 k-points) to 36 s (45 atoms, 24 k-points) on 16 vCPUs (AMD EPYC), summing to 16 min.", "r²SCAN+rVV10 single point, 18 runs (27 atoms): from 13 s (9 k-points) to 19 s (10 k-points) on 4 vCPUs (AMD EPYC), summing to 4.8 min.", "r²SCAN DFPT permittivity and Born charges with their ground state (9 atoms, 98 k-points, further k-points of its own for the field's response): 25 s on 16 vCPUs (AMD EPYC).", "phono3py and FourPhonon, phonon Boltzmann transport with three-phonon scattering and randomly sampled four-phonon processes, after a fit of force constants to given forces (9 atoms, 867 three-phonon q-points): 3.7 min on 16 vCPUs (AMD EPYC).", "Together these used 5.6 vCPU-hours."]}}